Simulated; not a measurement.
{"formula": "Nd3SnN", "space_group": "Pm-3m", "property": "plasma frequency and Fermi velocity", "method": {"name": "r²SCAN+rVV10", "program": "Our DFT code and BoltzTraP2 26.3.1", "known_error": "In our tests on 28 metals, its plasma frequencies missed the measured ones by 13% in the median and were mostly too high, most of all in the magnets Fe and FeSn, at 1.7 and 2.6 times the measured."}, "notes": ["BoltzTraP2 interpolated the bands from 84 irreducible k-points. The sums over the Fermi surface are at 300 K, without spin–orbit coupling. The plasma frequency is Drude's, unscreened. All electrons are taken to have one mean free path λ, which isn't calculated. Correlations that make electrons heavier are left out.", "The remaining notes are on the crystal's structure and ground state.", "Nd is calculated as trivalent, with its 4f electrons held in the core, so their moment and levels are left out. Its PAW file is pslibrary's, regenerated with an added f projector that was set by agreement with VASP.", "The ground state's values with spin–orbit coupling are our DFT code's without it, plus the changes that VASP finds in r²SCAN, since our DFT code can't add it with our PAW files that hold 4f electrons in the core."], "structure": {"cell": {"a": 4.982}, "sites": [["Nd", "3c", 0, 0.5, 0.5], ["Sn", "1a", 0, 0, 0], ["N", "1b", 0.5, 0.5, 0.5]], "relaxed_in": "r²SCAN+rVV10", "starting_structure": "a calculated one from the Materials Project"}, "values": {"plasma_frequency_eV": 4.12, "rms_fermi_velocity_1e5_m_per_s": 5.27, "resistivity_times_mean_free_path_1e-16_ohm_m2": 15.7}, "ground_state": {"method": "r²SCAN+rVV10", "program": "our DFT code", "energy_above_hull_meV_per_atom": 0, "magnetic_order_without_4f_moments": "none"}, "notes_on_the_results": {"notes": ["On their own k-mesh, these sums have 0.58 states per eV and atom at the Fermi level."]}, "run_times": {"this_property": ["Our DFT code, r²SCAN+rVV10 single point with band energies, 2 runs (5 atoms, 500 k-points): 8 s (bands at 40 k-points) and 9 s (bands at 84 k-points) on 4 vCPUs (AMD EPYC).", "Our DFT code, r²SCAN+rVV10 single point with band energies (5 atoms, 500 k-points, bands at 320 k-points): 7 s on 16 vCPUs (AMD EPYC).", "BoltzTraP2, band interpolation and Boltzmann transport, 2 runs (5 atoms, 5 bands): 4 s (40 irreducible k-points) and 5 s (84 irreducible k-points) on 4 vCPUs (AMD EPYC).", "Together these used 3.6 vCPU-minutes."]}}